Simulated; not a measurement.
{"formula": "Tl2MoO4", "space_group": "P-3m1", "property": "band gap", "method": {"name": "HSE06, without phonons or spin–orbit coupling, but for the values that name the coupling", "program": "dft"}, "notes": ["The change that spin–orbit coupling makes to the gap is from HSE06 made self-consistent with it.", "The remaining notes are on the crystal's structure and ground state.", "A real form can lie above another if it is made at high pressure or temperature. DFT can also misrank two forms, as r²SCAN puts rutile above anatase, and hcp Co above bcc."], "values": {"band_gap_eV": 4.07, "gap_type": "indirect", "valence_top_at": "Γ", "conduction_bottom_at": "L", "least_direct_gap_eV": 4.25, "least_direct_gap_at": "L", "band_gap_with_spin_orbit_eV": 3.9, "least_direct_gap_with_spin_orbit_eV": 4.08}, "structure": {"cell": {"a": 6.191, "c": 8.336}, "sites": [["Tl", "1a", 0, 0, 0], ["Tl", "1b", 0, 0, 0.5], ["Tl", "2d", "1/3", "2/3", 0.1821], ["Mo", "2d", "1/3", "2/3", 0.6832], ["O", "2d", "1/3", "2/3", 0.4702], ["O", "6i", 0.1786, 0.8214, 0.7566]], "relaxed_in": "r²SCAN", "starting_structure": "a calculated one from the Materials Project"}, "ground_state": {"method": "r²SCAN", "program": "dft", "energy_above_hull_meV_per_atom": 9, "band_gap_eV": 3.43, "band_gap_with_spin_orbit_eV": 3.26, "magnetic_order": "none"}, "notes_on_the_results": {"notes": ["The remaining notes are on the crystal's structure and ground state.", "The crystal lies 9 meV per atom above another structure of this formula, a measured one (COD 2103606) in space group C2."], "on_the_method": {"known_error": "In our tests on 35 oxides of early transition metals to which it gave over 4 eV, HSE06's gap was always wider than the measured one, mostly an edge of absorption, by 1.0 eV on average."}}, "run_times": {"this_property": ["HSE06 single point with band energies, 2 runs (14 atoms, 18 k-points): 11 s (bands at 1 k-point) and 13 s (bands at 3 k-points) on 16 vCPUs (AMD EPYC).", "HSE06+SOC single point with band energies (14 atoms, 18 k-points, bands at 1 k-point): 59 s on 16 vCPUs (AMD EPYC).", "Together these used 22 vCPU-minutes."]}}